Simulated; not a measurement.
{"formula": "Rb2ZrCl2F4", "space_group": "C2/m", "property": "refractive index and optical absorption", "method": {"name": "r²SCAN by independent particles, moved to HSE06's gap, without excitons, local fields, phonons or spin–orbit coupling", "program": "dft", "known_error": "In our tests on 54 crystals with direct gaps over 1.2 eV, it missed the refractive index measured below the gap by 3% on average, while Abbe numbers were about a quarter too high, and absorption near the edge was often only half the measured."}, "notes": ["The onsets rest on HSE06's gap, which is too narrow in such halides, and leave out excitons, which lower a real edge and so take back part of that error. In our tests on five, that gap lay from 1.5 eV under the measured edge of absorption to 0.3 above it.", "The remaining notes are on the crystal's structure and ground state.", "The gap of a halide in r²SCAN is typically 25 to 35% too narrow, by our tests."], "structure": {"cell": {"a": 12.402, "b": 6.302, "c": 5.207, "beta": 93.78}, "sites": [["Rb", "4i", 0.3623, 0, 0.3505], ["Zr", "2a", 0, 0, 0], ["Cl", "4i", 0.1858, 0, 0.8244], ["F", "8j", 0.0478, 0.2309, 0.2443]], "relaxed_in": "r²SCAN", "starting_structure": "a calculated one from the Alexandria database"}, "values": {"refractive_index_at_long_wavelengths": 1.56, "electronic_permittivity": 2.43, "refractive_index_at_589_nm": 1.58, "refractive_index_at_589_nm_by_polarisation": {"at 24° from c": 1.54, "along b": 1.56, "at 20° from a": 1.63}, "birefringence_at_long_wavelengths": 0.077, "birefringence_at_589_nm": 0.086, "abbe_number": 53, "onset_of_direct_absorption_at_1_per_μm_eV": 6.71, "onset_above_band_gap_eV": 0.05, "onset_of_direct_absorption_at_10_per_μm_eV": 6.75, "direct_absorption_at_589_nm_per_μm": 0, "efficiency_of_an_ideal_solar_cell_0.5_μm_thick_by_direct_absorption_percent": 0.0}, "ground_state": {"method": "r²SCAN", "program": "dft", "energy_above_hull_meV_per_atom": 40, "magnetic_order": "none"}, "notes_on_the_results": {"notes": ["Every transition is moved up by 1.03 eV, which makes the least direct gap 6.66 eV, as in HSE06. That is also its band gap.", "The transition across r²SCAN's least direct gap, at Γ, is forbidden or nearly so: its Kane energy 2|p|²/m is under 0.01 eV. The first transition at that point whose mean Kane energy is 1 eV or more lies 0.09 eV higher. But absorption is strong just above that gap, so the transition across the least direct gap doesn't describe the edge.", "Some polarisation reaches 1 per μm at 6.70 eV, and at 6.83 eV all of them do, a spread of 0.13 eV. The first polarisation lies at 14° from a and the last at 18° from c, 89° apart.", "Up to 14 eV, the mean ε₂, smoothed by 0.1 eV, has 5 peaks, of which the lowest in energy and the most prominent are 1.9 at 6.9 eV, 1.9 at 7.3 eV, 6.0 at 9.2 eV and 2.4 at 13.1 eV."]}, "run_times": {"this_property": ["HSE06 single point with band energies (9 atoms, 30 k-points, bands at 4 k-points): 5 s on 16 vCPUs (AMD EPYC).", "r²SCAN single point with independent-particle optics (9 atoms, 90 k-points, 83 bands, k·p interpolation between the k-points): 73 s on 4 vCPUs (Intel Xeon).", "r²SCAN single point with independent-particle optics (9 atoms, 90 k-points, 1 k-point for the optics, 30 empty bands): 21 s on 4 vCPUs (Intel Xeon).", "Together these used 7.6 vCPU-minutes."]}}